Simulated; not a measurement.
{"formula": "CoTeI", "space_group": "Pmmn", "property": "band gap", "method": {"name": "HSE06, without phonons or spin–orbit coupling", "program": "dft", "known_error": "In our tests HSE06 left no gap in two magnets that are measured to have one of about 1 eV or more."}, "notes": ["The calculation keeps the crystal's symmetry, so it could miss a gap that needs orbitals or charges to order, or atoms to pair.", "The remaining notes are on the crystal's structure and ground state.", "Without a U, r²SCAN+rVV10 can turn an insulating oxide or halide with moments into a metal.", "r²SCAN+rVV10 can give a metal moments that are too large, or that the real one lacks, and can choose the wrong order."], "caution": "The crystal's structure or ground state is in some doubt; see the notes after the results.", "values": {"band_gap_eV": 0.0, "sizes_of_the_largest_moments_within_atomic_spheres_μB": {"Co": 0.88}}, "structure": {"origin_choice": 2, "cell": {"a": 3.763, "b": 5.117, "c": 8.176}, "sites": [["Co", "2a", 0.25, 0.25, 0.1377], ["Te", "2b", 0.25, 0.75, 0.0696], ["I", "2b", 0.25, 0.75, 0.6456]], "relaxed_in": "r²SCAN+rVV10", "starting_structure": "a calculated one, made by putting other elements into a structure from the Materials Project or the Crystallography Open Database and relaxing it with the learned potential PET-OMat"}, "ground_state": {"method": "r²SCAN+rVV10", "program": "dft", "energy_above_hull_meV_per_atom": 81, "band_gap_eV": 0.0, "band_gap_with_spin_orbit_eV": 0.0, "magnetic_order": "antiferromagnetic", "kind_of_order_is_decided_in_this_method": false}, "notes_on_the_results": {"notes": ["The valence and conduction bands overlap, by at least 0.30 eV.", "The remaining notes are on the crystal's structure and ground state.", "The magnetic order is undecided, since the lowest states are too close to rank with confidence.", "In its magnetic order, a distortion shifts atoms by up to 0.01 Å, which is averaged out in the structure that is given."]}, "run_times": {"this_property": ["HSE06 single point with band energies (12 atoms, 54 k-points, bands at 14 k-points, spin-polarised): 57 s on 16 vCPUs (AMD EPYC).", "HSE06 single point with band energies (12 atoms, 54 k-points, bands at 14 k-points, spin-polarised): 1.7 min on 32 vCPUs (Intel Xeon).", "PBEsol+U single point, 2 runs (12 atoms, 12 k-points, spin-polarised): 10 to 12 s each on 4 vCPUs (Intel Xeon).", "PBEsol+U search for the lowest filling of the orbitals (12 atoms, 12 k-points, spin-polarised, light settings): 78 s on 4 vCPUs (Intel Xeon).", "Together these used 77 vCPU-minutes."]}}